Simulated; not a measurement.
{"formula": "Pt6InGa", "space_group": "P4/mmm", "property": "Bader charges", "method": {"name": "r²SCAN, with Bader's analysis of the density", "program": "our DFT code", "known_error": "In our tests on over 100 crystals, our DFT code's and VASP's mean charges of an element differed by 0.01 e in the median, and by about 0.3 e at most, in perchlorates, where our DFT code's match a calculation with all the electrons."}, "notes": ["Sites are numbered by element in the order of the structure's list, and are given only where an element's atoms differ by 0.05 e or more.", "A Bader charge is not an oxidation state: in a salt it's usually smaller, and in an alloy it also counts how the atoms share the space.", "Our own script averages the atoms' charges, and gives any maximum of the density on a bond between two like atoms of a non-metal or metalloid to those atoms.", "Electrons between the atoms, as in an electride, count as an atom's unless the density has a maximum there.", "The values leave out spin–orbit coupling."], "structure": {"cell": {"a": 3.966, "c": 7.912}, "sites": [["Pt", "1a", 0, 0, 0], ["Pt", "1b", 0, 0, 0.5], ["Pt", "4i", 0, 0.5, 0.2598], ["In", "1c", 0.5, 0.5, 0], ["Ga", "1d", 0.5, 0.5, 0.5]], "relaxed_in": "r²SCAN", "starting_structure": "a calculated one from the Alexandria database"}, "values": {"mean_charges_e": {"Pt": -0.36, "In": 1.14, "Ga": 1.0}, "charges_of_unlike_sites_e": {"Pt1": -0.42, "Pt2": -0.28, "Pt3": -0.36}, "mean_basin_volumes_Å3": {"Pt": 16.9, "In": 12.7, "Ga": 10.3}}, "ground_state": {"method": "r²SCAN", "program": "our DFT code", "energy_above_hull_meV_per_atom": 14, "magnetic_order": "none"}, "run_times": {"this_property": ["Our DFT code, r²SCAN single point with Bader charges (8 atoms, 810 k-points): 22 s on 4 vCPUs (AMD EPYC)."]}}